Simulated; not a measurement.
{"formula": "CrSn2", "space_group": "Fddd", "property": "surface energy and work function", "of": {"face": "(0 1 0)", "termination": "Sn, with Cr2Sn2 at 0.83 Å beneath it as cut"}, "method": {"name": "r²SCAN on a slab", "program": "dft", "known_error": "In our r²SCAN tests on four faces of Fe and Ni, work functions were 0.25 to 1.0 eV too low, and Fe's mean surface energy matched measurement; other magnets' are untested."}, "notes": ["The slab was started in the crystal's magnetic order, and no other was tried at the face.", "The surface stress is rough: in our test on one face of a metal, it went from 0.8 to 1.9 N/m with the mesh and the thickness.", "The moments are sizes, for each element's outermost atoms, however deep those lie. Each is within a sphere whose radius is about 0.4 of its atom's shortest bond, so a change in that bond at the face changes the value by that alone.", "The slab is bare and stoichiometric. A learned potential (PET-OMat) chose its cut and starting positions, from which r²SCAN relaxed it. A reconstruction may have been missed, and no other thickness was tried.", "The values leave out spin–orbit coupling.", "The remaining notes are on the crystal's structure and ground state.", "A real form can lie above another if it is made at high pressure or temperature. DFT can also misrank two forms, as r²SCAN puts rutile above anatase, and hcp Co above bcc.", "r²SCAN puts the magnetic metals Cr, Fe and Co too low in energy beside many of their compounds, so one that has been made can seem unstable, most of all where that element is among its competing phases. r²SCAN puts grey tin, the reference for Sn, about 0.1 eV per atom too far below white tin, the metal (against the real difference in Mehl et al., arXiv:2010.07168). So a metal's formation energy can be about 0.1 eV too high for each Sn atom, as our fit to measured intermetallics also finds, with a wide scatter. That changes its energy above the hull only where elemental Sn is a competing phase.", "r²SCAN can give a metal moments that are too large, or that the real one lacks, and can choose the wrong order.", "r²SCAN's large moments on Cr made several metals' volumes over 5% too large in our tests."], "caution": "The crystal's structure or ground state is in some doubt; see the notes after the results.", "structure": {"origin_choice": 2, "cell": {"a": 5.62, "b": 9.803, "c": 18.782}, "sites": [["Cr", "16g", 0.125, 0.125, 0.2527], ["Sn", "16f", 0.125, 0.2907, 0.125], ["Sn", "16g", 0.125, 0.125, 0.5418]], "relaxed_in": "r²SCAN", "starting_structure": "a measured one from the Crystallography Open Database", "slab": {"atoms": 72, "thickness_A": 14.7, "surface_cell": {"a": 5.62, "b": 18.78, "gamma": 90.0}}}, "values": {"surface_energy_J_per_m2": 0.68, "work_function_eV": 4.18, "tensile_surface_stress_averaged_over_directions_N_per_m": 1.0, "outer_atoms_move_out_from_slab_middle_A": {"Sn": -0.04}, "moment_within_spheres_of_topmost_atoms_μB": {"Cr": 3.62}, "their_moment_within_spheres_in_the_crystal_μB": {"Cr": 3.29}}, "ground_state": {"method": "r²SCAN", "program": "dft", "energy_above_hull_meV_per_atom": 119, "magnetic_order": "antiferromagnetic"}, "notes_on_the_results": {"notes": ["The cut breaks 26.5 Sn–Sn (3.13 to 3.64 Å), 15.2 Cr–Sn (2.86 to 2.94 Å) and 3.8 Cr–Cr (2.67 to 2.98 Å) bonds per nm², for the two new faces together.", "Another cut of this face gives 0.71 J/m².", "The remaining notes are on the crystal's structure and ground state.", "Its volume ends 10% larger than in the measured structure from which it began, which is beyond the usual error.", "Another structure of this formula, one built by analogy in space group I4/mcm, lies 41 meV per atom below the crystal.", "In its magnetic order, a distortion strains the crystal by up to 0.9% and shifts atoms by up to 0.09 Å, which is averaged out in the structure that is given."]}, "run_times": {"this_property": ["The learned potential PET-OMat, first guess at the structure, which DFT may not use (24 atoms): 10 s on 4 vCPUs (Intel Xeon).", "The learned potential PET-OMat, screening and relaxations of candidate slabs, 4 runs: from 12 s (at most 100 atoms) to 4.4 min (at most 96 atoms, 11 faces) on 16 vCPUs (AMD EPYC), summing to 6.9 min.", "r²SCAN relaxation in a fixed cell, 4 runs (spin-polarised, cell with vacuum): from 34 min (48 atoms, 28 k-points, 5 steps) to 4.5 h (72 atoms, 14 k-points, 5 steps) on 16 vCPUs (AMD EPYC), summing to 6.9 h.", "r²SCAN single point, 4 runs (spin-polarised, cell with vacuum): from 13 min to 23 min (both of those: 72 atoms, 30 k-points) on 32 vCPUs, summing to 65 min.", "r²SCAN single point, 3 runs (24 atoms, spin-polarised): from 6.9 min (420 k-points) to 15 min (480 k-points) on 16 vCPUs (AMD EPYC), summing to 31 min.", "Together these used 154 vCPU-hours.", "These runs were for 4 cuts of its faces together."]}}